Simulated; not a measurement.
{"material": "amorphous SiO₂/largely crystalline HfO₂ with an oxide layer of Ge, at 10.9×10¹⁴ cations/cm²", "family": "thinner and thicker dipole layers between amorphous silica and largely crystalline hafnia", "design": {"dopant": "Ge", "codopant": null, "share": 50, "cations": 12}, "added_cations_1e14_per_cm2": {"Ge": 10.88}, "method": "Learned potentials made this structure. NEP89 quenched the two films, and PET-MAD relaxed them, and then, with every mass set to 25 u, melted the middle of the stack at 5000 K, held it at 3200 K for 4.5 ps, cooled it to 1400 K in 9 ps and then to 100 K, and relaxed it. r²SCAN at 500 eV (PAW, Γ point, dipole correction) then relaxed it for up to 12 steps, towards 0.12 eV/Å. Atoms tagged 0 stayed where the potentials put them, and those tagged 2 moved as one body. The undoped stacks' and crystalline oxides' values were calculated beforehand in the DFT code, with the same PAW files. A threshold shift is the vacuum step of a blank, which is the same stack with a layer of HfO₂, less this stack's. The blank's layer has as many cations as this one. What HSE06 adds to the blank is taken from a blank with eight. No cell was tested for whether bonds still join the silica to the hafnia.", "check_against_measurements": "At this dose the method failed its check. With La, Al and Y, mean shifts from the blank were 0.37 V off, where predicting no shift gives 0.29, though the three came out in the measured order. From the stack with no layer, which wasn't the check's zero, they were 0.20 V off. The measured values were interpolated or scaled from other doses, and the other elements and quantities are unchecked at this one. No measured shift was compared for Ge.", "limits": "There is no silicon channel, gate metal or fixed charge, and the layer was put at the interface by hand. The potentials have no explicit long-range electrostatics. PET-MAD's energies favour large dipoles more than r²SCAN's do, so it probably exaggerates differences between layers. The slab's free faces can set its gap. The melt's height is fixed by an assumed volume for each oxide, which the added thickness mostly repeats.", "note": "This is one small glass. Its step scatters from glass to glass by 0.6 to 1.2 V, depending on the layer, so only the mean of many is a prediction. A state's shares are as the DFT code divides it among the atoms, and another division would give other shares.", "zero_of_the_shifts": "The blank only adds HfO₂ to HfO₂, which should shift nothing, yet its vacuum step lies 0.41 ± 0.05 V from that of the stack with no layer, for an unknown cause. So the zero of these shifts is unsure by about that much, and those from the blank were mostly more negative than the measured ones. This layer's mean shift is negative from the blank and positive from the stack with no layer, so the calculation doesn't show which way it moves a threshold.", "threshold_shift_of_all_cells_V": {"mean": -0.323, "standard_error": 0.074, "cells": 127, "mean_from_the_stack_with_no_layer": 0.088}, "r2SCAN": {"vacuum_step_hafnia_less_silica_eV": 0.474, "slab_gap_eV": 2.505, "highest_filled_state_shares": {"O": 0.95, "Si": 0.0, "Hf": 0.03, "Ge": 0.02}, "lowest_empty_state_shares": {"O": 0.61, "Si": 0.11, "Hf": 0.0, "Ge": 0.27}, "threshold_shift_V": -0.568, "largest_force_left_eV_per_angstrom": 0.119, "dopants": {"Ge": {"effective_coordination_number": 3.96, "oxygen_bond_angstrom": 1.744, "share_of_its_oxygens_on_Si": 0.5, "share_of_its_oxygens_on_Hf": 0.17}}, "Si_O_Si_bridges": 37, "oxygens_on_one_Si": 22, "O_O_bonds": 0}, "HSE06_on_that_structure": {"vacuum_step_hafnia_less_silica_eV": 0.421, "slab_gap_eV": 3.633}, "structure_from_the_learned_potentials": {"cell_angstrom": [10.5, 10.5, 30.0], "elements": "O O O O Si O O Si O O O Si O O Si O O Si O O O O O O O O O O Si O Si O Si O O Si O Si O O O O Si O Si O O Si O O Si Si Si O O Si O O O O O Si Si O Si Si O Si Si Si O O O O O O O O O O O Hf Hf O Hf Hf O O O O O O O O O O O O O Hf O Hf O Hf O O O Hf O O O O Hf O O O O O Hf O Hf O Hf Hf Hf Hf Hf Hf Hf Hf O O O Hf Hf O O Hf O O O Hf O Hf O O O O Ge O O O O Ge O Ge O Ge O O O O O Ge O Ge O Ge O Ge O Ge O O O Ge Ge Ge O O", "tags": "101111010100111100110011010010011000100010010101010101110000000101001001112111112221212111222121222222121211122211112212112111112122122222221112111111111111111111111111111111111111", "positions_angstrom": [[4.889, 2.098, 15.505], [8.316, 8.392, 5.242], [4.824, 3.995, 11.526], [0.324, 4.044, 13.838], [5.327, 1.134, 14.271], [0.685, 6.57, 12.985], [6.318, 6.711, 5.064], [4.718, 2.209, 11.5], [1.421, 1.264, 5.318], [6.136, 9.965, 10.31], [6.534, 1.057, 5.742], [5.37, 5.598, 5.755], [3.692, 9.837, 9.92], [4.016, 5.217, 9.546], [3.436, 4.948, 11.025], [6.757, 0.454, 14.585], [9.181, 1.003, 5.384], [1.27, 0.757, 8.615], [3.189, 1.88, 11.788], [2.013, 0.048, 21.241], [0.269, 9.429, 5.518], [5.67, 9.144, 5.55], [3.386, 6.13, 12.08], [3.142, 7.53, 8.753], [2.613, 5.385, 7.358], [6.432, 6.12, 10.38], [7.86, 4.992, 7.92], [8.038, 2.604, 7.1], [6.396, 4.671, 11.171], [3.978, 0.631, 5.518], [2.709, 4.539, 5.974], [2.117, 4.031, 11.019], [2.523, 8.747, 9.68], [3.137, 3.019, 6.272], [5.168, 0.045, 7.816], [8.206, 8.943, 8.143], [1.3, 9.701, 9.148], [0.126, 0.5, 5.901], [1.202, 4.577, 5.382], [2.591, 0.856, 7.688], [5.595, 1.822, 12.771], [9.595, 8.329, 7.564], [6.825, 8.054, 5.825], [8.9, 5.96, 14.714], [2.78, 1.459, 6.187], [4.969, 1.686, 9.995], [8.992, 4.563, 5.58], [8.709, 8.84, 13.302], [10.44, 6.802, 5.59], [6.958, 3.362, 10.42], [10.389, 5.257, 6.063], [1.804, 2.427, 11.175], [3.793, 6.082, 8.199], [1.346, 1.889, 9.732], [9.427, 3.579, 9.646], [3.291, 0.064, 20.01], [3.939, 5.173, 5.087], [8.042, 10.459, 7.577], [7.034, 8.044, 7.454], [0.086, 0.824, 7.513], [4.993, 6.322, 7.156], [9.786, 8.22, 5.948], [7.77, 4.099, 6.57], [8.389, 8.875, 9.748], [9.235, 4.966, 8.789], [4.978, 0.138, 9.416], [6.305, 4.276, 5.912], [5.329, 0.082, 6.193], [8.455, 2.713, 10.608], [7.97, 1.132, 6.465], [10.423, 5.112, 7.697], [8.465, 1.176, 10.128], [4.254, 5.235, 19.773], [9.978, 3.472, 21.244], [5.816, 7.063, 24.882], [7.189, 0.088, 21.14], [4.762, 3.322, 21.24], [7.395, 2.141, 16.659], [4.601, 0.04, 21.101], [6.564, 9.952, 17.154], [8.579, 1.812, 23.12], [1.859, 8.808, 24.508], [4.445, 0.06, 23.409], [6.793, 5.801, 18.799], [9.692, 3.562, 23.409], [6.013, 5.323, 20.755], [5.857, 5.306, 22.926], [4.738, 7.2, 21.238], [5.827, 4.506, 16.395], [7.623, 8.9, 19.335], [8.258, 7.058, 24.935], [3.006, 0.059, 24.933], [3.33, 5.31, 23.121], [7.48, 5.14, 12.294], [0.565, 7.061, 24.88], [4.097, 6.497, 17.587], [5.816, 3.559, 24.884], [0.608, 8.808, 22.924], [3.006, 3.559, 24.936], [1.858, 5.309, 24.508], [8.257, 0.059, 24.933], [7.111, 8.808, 24.51], [9.956, 7.13, 21.251], [1.859, 1.807, 24.509], [9.751, 5.332, 19.428], [0.607, 5.31, 22.922], [9.983, 0.032, 21.364], [8.785, 0.013, 19.78], [1.618, 6.145, 18.966], [3.329, 1.811, 23.12], [8.581, 8.809, 23.119], [8.578, 5.31, 23.118], [6.187, 8.735, 20.806], [2.791, 8.208, 13.944], [5.133, 8.36, 19.013], [9.108, 7.057, 17.332], [8.257, 3.561, 24.936], [5.857, 1.801, 22.927], [3.437, 7.093, 19.474], [0.606, 1.8, 22.924], [3.376, 3.488, 19.243], [3.903, 9.062, 16.384], [7.109, 1.808, 24.511], [0.958, 8.792, 20.865], [0.662, 5.018, 17.552], [0.777, 5.485, 20.824], [0.989, 1.872, 20.889], [8.75, 7.204, 19.414], [4.444, 3.56, 23.413], [6.176, 1.91, 20.71], [3.006, 7.059, 24.934], [5.857, 8.807, 22.926], [2.049, 7.073, 21.167], [9.695, 0.06, 23.407], [7.109, 5.309, 24.511], [3.329, 8.809, 23.119], [0.566, 3.561, 24.878], [4.444, 7.061, 23.41], [5.816, 0.06, 24.882], [0.565, 0.06, 24.88], [6.497, 7.072, 16.247], [8.983, 3.286, 19.371], [10.112, 8.853, 19.356], [9.695, 7.06, 23.407], [1.02, 5.895, 15.81], [5.209, 2.782, 18.517], [7.292, 6.984, 20.966], [4.093, 0.116, 14.011], [3.057, 9.589, 14.976], [9.756, 1.563, 14.57], [2.19, 3.792, 17.74], [8.717, 2.805, 12.195], [2.636, 9.066, 19.525], [2.175, 7.349, 12.591], [1.965, 8.206, 11.1], [7.541, 0.472, 16.153], [10.214, 1.624, 19.371], [7.792, 10.194, 10.735], [7.972, 8.469, 14.677], [2.694, 1.61, 19.697], [4.29, 0.296, 18.619], [7.67, 1.67, 19.27], [7.262, 3.696, 20.662], [8.188, 7.122, 15.857], [9.185, 10.335, 16.369], [5.798, 2.849, 16.854], [8.041, 10.059, 12.431], [10.388, 0.005, 15.069], [9.22, 6.134, 9.929], [8.058, 6.467, 11.191], [1.572, 10.414, 15.491], [4.971, 9.522, 17.69], [10.203, 9.336, 13.753], [8.739, 7.638, 12.216], [0.728, 1.888, 12.207], [0.094, 5.682, 14.393], [10.069, 2.628, 13.264], [5.724, 5.972, 17.374], [9.708, 3.692, 17.57], [1.913, 3.767, 20.687]]}, "structure_after_r2SCAN": {"cell_angstrom": [10.5, 10.5, 30.0], "elements": "O O O O Si O O Si O O O Si O O Si O O Si O O O O O O O O O O Si O Si O Si O O Si O Si O O O O Si O Si O O Si O O Si Si Si O O Si O O O O O Si Si O Si Si O Si Si Si O O O O O O O O O O O Hf Hf O Hf Hf O O O O O O O O O O O O O Hf O Hf O Hf O O O Hf O O O O Hf O O O O O Hf O Hf O Hf Hf Hf Hf Hf Hf Hf Hf O O O Hf Hf O O Hf O O O Hf O Hf O O O O Ge O O O O Ge O Ge O Ge O O O O O Ge O Ge O Ge O Ge O Ge O O O Ge Ge Ge O O", "tags": "101111010100111100110011010010011000100010010101010101110000000101001001112111112221212111222121222222121211122211112212112111112122122222221112111111111111111111111111111111111111", "positions_angstrom": [[4.988, 1.977, 15.446], [8.316, 8.392, 5.242], [4.84, 3.99, 11.51], [0.343, 4.05, 13.577], [5.444, 1.063, 14.195], [0.71, 6.575, 12.896], [6.318, 6.711, 5.064], [4.728, 2.204, 11.484], [1.421, 1.264, 5.318], [6.141, 10.002, 10.328], [6.534, 1.057, 5.742], [5.37, 5.598, 5.755], [3.701, 9.832, 9.898], [4.035, 5.194, 9.519], [3.455, 4.939, 11.002], [6.893, 0.413, 14.46], [9.181, 1.003, 5.384], [1.27, 0.757, 8.615], [3.2, 1.887, 11.794], [2.255, -0.065, 21.081], [0.269, 9.429, 5.518], [5.67, 9.144, 5.55], [3.419, 6.141, 12.02], [3.146, 7.526, 8.738], [2.613, 5.385, 7.358], [6.44, 6.129, 10.415], [7.86, 4.992, 7.92], [8.038, 2.604, 7.1], [6.411, 4.665, 11.171], [3.978, 0.631, 5.518], [2.709, 4.539, 5.974], [2.14, 4.025, 10.994], [2.528, 8.747, 9.666], [3.137, 3.019, 6.272], [5.168, 0.045, 7.816], [8.206, 8.943, 8.143], [1.305, 9.702, 9.13], [0.126, 0.5, 5.901], [1.202, 4.577, 5.382], [2.591, 0.856, 7.688], [5.657, 1.815, 12.707], [9.595, 8.329, 7.564], [6.825, 8.054, 5.825], [8.974, 5.939, 14.585], [2.78, 1.459, 6.187], [4.938, 1.701, 9.962], [8.992, 4.563, 5.58], [8.829, 8.857, 13.238], [10.44, 6.802, 5.59], [6.958, 3.375, 10.377], [10.389, 5.257, 6.063], [1.819, 2.424, 11.156], [3.793, 6.082, 8.199], [1.385, 1.913, 9.692], [9.435, 3.575, 9.629], [3.512, -0.039, 19.844], [3.939, 5.173, 5.087], [8.042, 10.459, 7.577], [7.034, 8.044, 7.454], [0.086, 0.824, 7.513], [4.993, 6.322, 7.156], [9.786, 8.22, 5.948], [7.77, 4.099, 6.57], [8.38, 8.885, 9.734], [9.235, 4.966, 8.789], [4.982, 0.147, 9.418], [6.305, 4.276, 5.912], [5.329, 0.082, 6.193], [8.448, 2.706, 10.574], [7.97, 1.132, 6.465], [10.423, 5.112, 7.697], [8.447, 1.186, 10.045], [4.496, 5.13, 19.591], [10.205, 3.364, 21.046], [6.056, 6.951, 24.706], [7.432, -0.023, 20.968], [5.006, 3.219, 21.064], [7.559, 2.093, 16.488], [4.845, -0.067, 20.903], [6.74, 9.828, 16.984], [8.819, 1.699, 22.944], [2.099, 8.696, 24.333], [4.685, -0.053, 23.234], [6.985, 5.686, 18.602], [9.933, 3.449, 23.233], [6.242, 5.201, 20.587], [6.097, 5.194, 22.75], [4.973, 7.086, 21.064], [5.956, 4.408, 16.234], [7.843, 8.786, 19.166], [8.498, 6.945, 24.759], [3.247, -0.053, 24.757], [3.57, 5.198, 22.945], [7.513, 5.097, 12.293], [0.806, 6.949, 24.705], [4.24, 6.39, 17.42], [6.056, 3.447, 24.708], [0.849, 8.695, 22.748], [3.247, 3.447, 24.761], [2.098, 5.197, 24.333], [8.498, -0.054, 24.757], [7.351, 8.696, 24.334], [10.183, 7.016, 21.064], [2.099, 1.695, 24.333], [9.986, 5.218, 19.21], [0.847, 5.198, 22.747], [10.229, -0.072, 21.177], [9.011, -0.1, 19.606], [1.856, 5.991, 18.816], [3.57, 1.698, 22.944], [8.821, 8.696, 22.944], [8.818, 5.198, 22.943], [6.42, 8.622, 20.643], [2.889, 8.165, 13.882], [5.358, 8.227, 18.84], [9.277, 7.026, 17.16], [8.498, 3.448, 24.76], [6.097, 1.689, 22.751], [3.65, 6.983, 19.336], [0.846, 1.688, 22.749], [3.577, 3.397, 19.114], [4.069, 8.943, 16.241], [7.35, 1.695, 24.335], [1.187, 8.686, 20.697], [0.904, 4.87, 17.401], [0.986, 5.367, 20.654], [1.205, 1.745, 20.72], [8.972, 7.1, 19.256], [4.684, 3.448, 23.237], [6.412, 1.795, 20.55], [3.247, 6.946, 24.758], [6.098, 8.695, 22.75], [2.27, 6.957, 20.998], [9.935, -0.052, 23.232], [7.35, 5.197, 24.335], [3.57, 8.697, 22.944], [0.807, 3.449, 24.703], [4.685, 6.949, 23.234], [6.057, -0.052, 24.706], [0.806, -0.053, 24.705], [6.594, 6.985, 16.061], [9.203, 3.162, 19.184], [10.341, 8.742, 19.182], [9.935, 6.948, 23.232], [1.182, 5.767, 15.637], [5.411, 2.664, 18.396], [7.524, 6.861, 20.783], [4.224, 0.04, 13.887], [3.196, 9.547, 14.897], [9.878, 1.538, 14.538], [2.421, 3.645, 17.562], [8.69, 2.726, 12.162], [2.857, 8.958, 19.355], [2.204, 7.346, 12.556], [1.974, 8.212, 11.074], [7.684, 0.412, 16.038], [10.439, 1.506, 19.185], [7.809, 10.216, 10.713], [8.11, 8.478, 14.609], [2.921, 1.508, 19.544], [4.482, 0.194, 18.429], [7.885, 1.546, 19.077], [7.497, 3.585, 20.463], [8.288, 7.092, 15.757], [9.333, 10.282, 16.287], [5.951, 2.766, 16.737], [8.167, 10.086, 12.375], [10.537, -0.023, 15.008], [9.209, 6.124, 9.924], [8.079, 6.442, 11.218], [1.726, 10.406, 15.385], [5.154, 9.396, 17.543], [10.332, 9.356, 13.645], [8.792, 7.658, 12.143], [0.704, 1.835, 12.109], [0.155, 5.633, 14.29], [10.074, 2.582, 13.2], [5.869, 5.876, 17.222], [9.94, 3.563, 17.376], [2.136, 3.655, 20.543]]}, "run_times": ["melt and quench of 2 cells with the learned potential PET-MAD, 64 runs (180 atoms): 3,212 to 9,440 s each on 4 vCPUs (AMD EPYC, Intel Xeon).", "r²SCAN relaxation, 128 runs (180 atoms): 86 to 940 s each on 16 vCPUs (AMD EPYC, Intel Xeon).", "HSE06 single point, 4 runs (180 atoms): 495 to 1,134 s each on 16 vCPUs (AMD EPYC)."]}